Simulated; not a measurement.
{"formula": "Sr3Mo2O7", "space_group": "I4/mmm", "property": "phonon-limited electrical resistivity", "method": {"name": "An attempt at harmonic phonons and their coupling to each spin's electrons by linear response in PBEsol, without spin–orbit coupling", "program": "dft", "known_error": "It leaves out magnons and disorder of the spins, and in our tests it gave 0.24 to 0.79 times the measured resistivities of seven magnets that are ordered at 300 K, and Fe's current a polarisation of 21%, against 77% measured in a film (arXiv:2412.20531)."}, "notes": ["It's in PBEsol since we don't run r²SCAN's linear response on magnets.", "The remaining notes are on the crystal's structure and ground state.", "Without a U, r²SCAN can turn an insulating oxide or halide with moments into a metal.", "r²SCAN can give a metal moments that are too large, or that the real one lacks, and can choose the wrong order."], "caution": "The crystal's structure or ground state is in some doubt; see the notes after the results.", "values": {"resistivity_300K_microohm_cm": null}, "structure": {"cell": {"a": 3.958, "c": 20.765}, "sites": [["Sr", "2a", 0, 0, 0], ["Sr", "4e", 0, 0, 0.1865], ["Mo", "4e", 0, 0, 0.4023], ["O", "2b", 0, 0, 0.5], ["O", "4e", 0, 0, 0.3033], ["O", "8g", 0, 0.5, 0.097]], "relaxed_in": "r²SCAN", "starting_structure": "a calculated one from the Materials Project"}, "ground_state": {"method": "r²SCAN", "program": "dft", "energy_above_hull_meV_per_atom": 0, "magnetic_order": "antiferromagnetic"}, "notes_on_the_results": {"notes": ["No value is given. PBEsol loses its moments, so the response would be of another state than the ground state's. Either state may be the real one.", "The remaining notes are on the crystal's structure and ground state.", "In its magnetic order, a distortion strains the crystal by up to 1.0%, which is averaged out in the structure that is given."]}, "run_times": {"this_property": ["PBEsol single point, 2 runs (24 atoms, spin-polarised): 8 s (36 k-points) and 97 s (360 k-points) on 16 vCPUs.", "PBEsol single point (24 atoms, 360 k-points): 40 s on 4 vCPUs (Intel Xeon 6975P-C).", "PBEsol relaxation (24 atoms, 144 k-points, spin-polarised, 7 steps): 29 s on 16 vCPUs (AMD EPYC).", "Together these used 38 vCPU-minutes."]}}